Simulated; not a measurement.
{"formula": "BaB2S4", "space_group": "Cc", "property": "Seebeck coefficient against doping and temperature", "of": {"carriers": "holes"}, "method": {"name": "Boltzmann equation at a constant relaxation time, on r²SCAN's bands with spin–orbit coupling", "program": "The DFT code and BoltzTraP2 26.3.1"}, "notes": ["BoltzTraP2 interpolated the bands from 193 k-points that symmetry leaves distinct, and misses further points near the edges by about 2 meV.", "Each mass is that of one parabolic band with as many holes and the same conductivity or Seebeck coefficient.", "The values without an axis are for grains of all orientations side by side. In so low a symmetry the axes are the conductivity's principal ones, which are found anew at each doping and temperature.", "While one sign of carrier conducts, the coefficient depends on how the relaxation time changes with energy, and not on its length. The second set of values has scattering in proportion to the density of states, which in doped crystals missed measurements by more, nearly always falling short, and sometimes had the wrong sign.", "Doping only moves the Fermi level in the static crystal's bands, which is crude at 10²¹ per cm³. Phonon drag and polarons are left out, and whether the crystal can be so doped or so heated isn't calculated.", "The remaining notes are on the crystal's structure and ground state.", "The gap in r²SCAN is typically 20 to 30% too narrow, by our tests."], "caution": "Some of these results are doubtful; see the notes after them.", "values": {"net_doping_per_cm3": [1e+18, 1e+19, 1e+20, 1e+21], "seebeck_coefficient_microvolt_per_K": {"300 K": [704, 506, 312, 137], "600 K": [780, 582, 384, 189], "900 K": [812, 614, 416, 217]}, "seebeck_coefficient_with_scattering_by_density_of_states_microvolt_per_K": {"300 K": [602, 405, 216, 79], "600 K": [720, 522, 326, 144], "900 K": [776, 578, 380, 189]}, "seebeck_coefficient_by_axis_microvolt_per_K": {"best conducting": {"300 K": [710, 512, 317, 136], "600 K": [780, 581, 383, 187], "900 K": [809, 610, 412, 213]}, "second": {"300 K": [672, 475, 283, 154], "600 K": [797, 599, 401, 204], "900 K": [826, 628, 429, 230]}, "third": {"300 K": [724, 526, 332, 123], "600 K": [764, 565, 368, 176], "900 K": [807, 609, 410, 215]}}, "conductivity_over_relaxation_time_1e18_per_ohm_m_s": {"300 K": [0.0088, 0.088, 0.86, 7.6], "600 K": [0.0062, 0.062, 0.62, 5.6], "900 K": [0.0047, 0.047, 0.46, 4.3]}, "conductivity_over_relaxation_time_by_axis_1e18_per_ohm_m_s": {"best conducting": {"300 K": [0.015, 0.15, 1.5, 13], "600 K": [0.011, 0.11, 1.1, 9.7], "900 K": [0.008, 0.08, 0.8, 7.4]}, "second": {"300 K": [0.0064, 0.063, 0.6, 4.8], "600 K": [0.0042, 0.042, 0.41, 3.9], "900 K": [0.0034, 0.034, 0.33, 3.2]}, "third": {"300 K": [0.005, 0.05, 0.5, 4.5], "600 K": [0.0037, 0.037, 0.36, 3.1], "900 K": [0.0026, 0.026, 0.26, 2.4]}}, "fermi_level_below_the_valence_band_top_eV": {"300 K": [-0.14, -0.08, -0.02, 0.06], "600 K": [-0.35, -0.23, -0.11, 0.02], "900 K": [-0.58, -0.41, -0.23, -0.04]}, "conductivity_mass_in_electron_masses": {"300 K": [3.2, 3.2, 3.3, 3.7], "600 K": [4.5, 4.5, 4.6, 5.0], "900 K": [6.0, 6.0, 6.1, 6.6]}, "seebeck_mass_in_electron_masses": {"300 K": [5.1, 5.1, 5.2, 5.4], "600 K": [4.6, 4.6, 4.6, 4.3], "900 K": [3.9, 3.9, 3.9, 3.7]}, "highest_power_factor_over_relaxation_time_1e10_W_per_m_K2_s": {"300 K": 15, "600 K": 20, "900 K": 20}, "doping_at_that_power_factor_per_cm3": {"300 K": 7e+20, "600 K": 1e+21, "900 K": 1e+21}, "seebeck_coefficient_at_that_power_factor_microvolt_per_K": {"300 K": 159, "600 K": 189, "900 K": 217}, "gap_of_these_bands_eV": 3.03}, "structure": {"cell": {"a": 6.744, "b": 15.818, "c": 6.059, "beta": 110.32}, "sites": [["Ba", "4a", 0, 0.1539, 0], ["B", "4a", 0.0714, 0.481, 0.9009], ["B", "4a", 0.312, 0.1331, 0.5866], ["S", "4a", 0.1202, 0.2154, 0.5373], ["S", "4a", 0.2484, 0.4875, 0.7144], ["S", "4a", 0.3165, 0.0497, 0.7935], ["S", "4a", 0.4771, 0.1351, 0.4037]], "relaxed_in": "r²SCAN", "starting_structure": "a measured one from the Crystallography Open Database"}, "ground_state": {"method": "r²SCAN", "program": "dft", "energy_above_hull_meV_per_atom": 0, "magnetic_order": "none"}, "notes_on_the_results": {"notes": ["The bands have a gap of 3.03 eV, against a gap of 3.03 eV without spin–orbit coupling.", "Within 0.3 eV of their top, the valence bands have maxima at the zone-boundary point k = (0, 1, 0) (one valley), at Γ (one valley, 0.03 eV lower), at a point near k = (0.32, 0.02, −0.5) (2 valleys, with one spin, 0.06 eV lower), at a point near k = (0.45, 0.02, −0.57) (2 valleys, with one spin, 0.07 eV lower) and further off at other points. Here k is in the reciprocal axes of the conventional cell. Valleys with a barrier of under 15 meV between them count as one. Where the coupling parts the spins, a valley that is named for a point may lie beside it.", "The highest power factor is sought among the dopings of 10¹⁷ to 10²¹ per cm³ that give the coefficient the carriers' own sign, and leave the Fermi level within 0.5 eV of the gap. At 600 and 900 K it is still rising at one of those limits."], "on_the_method": {"known_error": "In our only tests with gaps over 1 eV in r²SCAN, on three oxides and TiCoSb, whose gaps reach 2.2 eV, it fell short of all 14 measured coefficients, typically by a third."}}, "run_times": {"this_property": ["r²SCAN+SOC single point with band energies, 3 runs (14 atoms, 36 k-points): from 15 s (bands at 8 k-points) to 92 s (bands at 186 k-points) on 16 vCPUs (AMD EPYC), summing to 2.5 min.", "BoltzTraP2, band interpolation and Boltzmann transport (14 atoms, 22 bands, 193 irreducible k-points): 7 s on 4 vCPUs (Intel Xeon).", "BoltzTraP2, band interpolation and search for valleys (14 atoms, 22 bands, 193 irreducible k-points): 3 s on 4 vCPUs (Intel Xeon).", "Together these used 40 vCPU-minutes."]}}